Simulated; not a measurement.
{"formula": "Li2CrOsO6", "space_group": "P2_1/c", "property": "magnetic ground state among collinear orders", "method": {"name": "r²SCAN", "program": "dft", "known_error": "On oxides and halides that come out as metals without a U in our tests, it told rightly whether a magnet has a net moment or is an antiferromagnet in 25 of 44, and gave moments to 32 of 38 that have no magnetic order. Its competing phases and elements may have used any of our builds. Put on one zero, their energies agreed within 0.13 meV per atom in nine of ten, but about one magnetic run in fifty ended in another state."}, "notes": ["The moments are spins alone, and a site's is that within a sphere whose radius is about 0.4 of its atom's shortest bond. That holds only a third to three quarters of a 4d or 5d ion's spin.", "A label such as O1 counts that element's sites, in the structure's order.", "The values with spin–orbit coupling rest on a further run, with no atom moved and the spins started along c. All the others leave it out.", "Plain r²SCAN's moments in the antiferromagnetic metals that we tested were about right where the measured ones are large, but 1 to 2 μB too high where those are about 2 μB or less. Plain r²SCAN also gives moments, small or large, to many metals that have no magnetic order.", "Without a U, r²SCAN can turn an insulating oxide or halide with moments into a metal.", "The magnetic orders were compared without spin–orbit coupling, which is strong on Os, and can change which is lowest."], "caution": "Some of these results are doubtful; see the notes after them.", "values": {"magnetic_order": "antiferromagnetic", "kind_of_order_is_decided_in_this_method": true, "net_moment_μB_per_formula_unit": 0.0, "site_moments_μB": {"Cr": [2.03, -2.03], "Os": [0.48, -0.48], "O1": [0.08, -0.08]}, "with_spin_orbit": {"sizes_of_spin_moments_μB": {"Cr": 2.02, "Os": 0.42}}, "without_it_on_the_same_k_points": {"sizes_of_spin_moments_μB": {"Cr": 2.03, "Os": 0.49}}, "list_of_orders": [{"order": "parallel spins on Cr with Os opposed (0.3 μB on Os)", "energy_meV_per_magnetic_atom": 0}, {"order": "the ground state's order (spins opposed in none of the Cr–Cr pairs at 4.99 Å, all at 5.10 Å and none at 5.17 Å)", "energy_meV_per_magnetic_atom": 1.3}, {"order": "spins opposed in all of the Cr–Cr pairs at 4.99 Å, half at 5.10 Å and all at 5.17 Å (0.3 μB on Os)", "energy_meV_per_magnetic_atom": 6.2}, {"order": "spins opposed in none of the Cr–Cr pairs at 4.99 Å, half at 5.10 Å and none at 5.17 Å (0.3 μB on Os)", "energy_meV_per_magnetic_atom": 15.1}]}, "structure": {"cell": {"a": 4.993, "b": 5.134, "c": 8.794, "beta": 124.42}, "sites": [["Li", "4e", 0.247, 0.0375, 0.7495], ["Cr", "2a", 0, 0, 0], ["Os", "2d", 0.5, 0, 0.5], ["O", "4e", 0.142, 0.0416, 0.2525], ["O", "4e", 0.2385, 0.6795, 0.0572], ["O", "4e", 0.3857, 0.1847, 0.06]], "relaxed_in": "r²SCAN", "starting_structure": "a calculated one from the Alexandria database"}, "ground_state": {"method": "r²SCAN", "program": "dft", "energy_above_hull_meV_per_atom": 66}, "notes_on_the_results": {"notes": ["By their coarse meshes of k-points, the list's energies can be several meV off.", "Spins are parallel out to 4.99 Å, and opposed in all of the Cr–Cr pairs at 5.10 Å and in none at 5.13 Å. The spins form alternating (001) layers, 3.6 Å apart. The pairs that O bridges at over 140° are Cr–O–Os at 3.58 Å (140°), all parallel; and Cr–O–Os at 3.63 Å (144°), all opposed.", "This is the lowest state found from 26 collinear starts. The list's distances and energies, per Cr, are from rougher runs with fewer k-points, on the structure relaxed from parallel spins. With the two compared states relaxed and with the full k-points, this state lies 12.1 meV per Cr below the state whose large Cr spins are parallel. The list leaves out further states, from +8.8 up.", "This order ends lower than in the list, after a relaxation that shifts atoms by up to 0.05 Å.", "Spin–orbit coupling takes the ground state's density of states at the Fermi level from 0.17 to 0.22 per eV per atom."]}}